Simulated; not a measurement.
{"formula": "HfSi2O6", "space_group": "C2/c", "property": "relaxed structure and formation energy", "method": {"name": "r²SCAN", "program": "dft", "known_error": "On oxides and halides in our tests, it missed measured formation enthalpies by 0.07 eV per atom and volumes by 1% on average. Its competing phases and elements may have used any of our builds. Put on one zero, their energies agreed within 0.13 meV per atom in nine of ten, but about one magnetic run in fifty ended in another state."}, "notes": ["A learned potential took the relaxation's first steps, and DFT finished it. No distortion of lower symmetry was looked for, except any that an order of spins or orbitals brings, so the crystal may be unstable against one.", "The values with spin–orbit coupling rest on a further run, with no atom moved. All the others leave it out.", "The hull is built from a list of measured and predicted phases of these elements, in the same method. Most of those were relaxed by a learned potential and then loosely by DFT, which in a few left the potential's cell as it was.", "In our tests the cohesive energies of 22 transition metals missed by 0.4 eV per atom on average, and a compound carries its elements' errors in proportion.", "A label such as O1 counts that element's sites, in the structure's order.", "The formation energy is relative to hcp Hf, diamond Si and O₂ molecules.", "Our list of phases has no other structure of this formula, so none was compared.", "The gap in r²SCAN is typically 20 to 30% too narrow, by our tests."], "structure": {"cell": {"a": 9.849, "b": 9.137, "c": 5.371, "beta": 109.33}, "sites": [["Hf", "4e", 0, 0.115, 0.25], ["Si", "8f", 0.2007, 0.4198, 0.2427], ["O", "8f", 0.1218, 0.0649, 0.6413], ["O", "8f", 0.1443, 0.2534, 0.212], ["O", "8f", 0.1441, 0.4996, 0.9589]], "relaxed_in": "r²SCAN", "before_relaxation": {"source": "a calculated one from the Alexandria database", "space_group": "C2/c", "cell": {"a": 9.958, "b": 9.193, "c": 5.427, "beta": 109.27}, "sites": [["Hf", "4e", 0, 0.1148, 0.25], ["Si", "8f", 0.2018, 0.4199, 0.2466], ["O", "8f", 0.1209, 0.0643, 0.6384], ["O", "8f", 0.1433, 0.2539, 0.2165], ["O", "8f", 0.1454, 0.4978, 0.9613]]}}, "values": {"formation_energy_eV_per_atom": -3.258, "energy_above_hull_meV_per_atom": 50, "cohesive_energy_eV_per_atom": 6.9, "band_gap_eV": 6.22, "gap_is_direct": false, "least_direct_gap_eV": 6.33, "density_g_per_cm3": 4.82, "volume_Å3_per_atom": 12.67, "magnetic_order": "none", "formation_energy_with_spin_orbit_eV_per_atom": -3.256, "band_gap_with_spin_orbit_eV": 6.19, "least_direct_gap_with_spin_orbit_eV": 6.32, "dimensions_of_bonding": 3, "is_polar": false, "nearest_neighbours_Å": {"Si–O": 1.61, "Hf–O": 1.96}, "neighbours": {"Hf": "6 O (2 at 1.96, 2 at 2.10 and 2 at 2.22 Å) [HfO₆ octahedron, uneven bonds, angles 76 to 103°]", "Si": "4 O (2 at 1.61, 1 at 1.62 and 1 at 1.66 Å) [SiO₄ tetrahedron, angles 105 to 114°]", "O1": "1 Si at 1.66 Å and 2 Hf at 2.10 and 2.22 Å", "O2": "1 Si at 1.61 Å and 1 Hf at 1.96 Å (Si–O–Hf 147°)", "O3": "2 Si at 1.61 and 1.62 Å (142° apart)"}, "shortest_distances_of_other_pairs_Å": {"Si–Si": 3.06, "Hf–Si": 3.3, "Hf–Hf": 3.41}, "lowest_mixture_of_other_formulas": [{"formula": "HfSiO4", "space_group": "I4_1/amd", "share_of_atoms": 0.667, "formation_energy_eV_per_atom": -3.451, "structure_is_from": "the Materials Project"}, {"formula": "SiO2", "space_group": "P3_221", "share_of_atoms": 0.333, "formation_energy_eV_per_atom": -3.021, "structure_is_from": "the Materials Project"}], "energy_above_that_mixture_meV_per_atom": 50}, "notes_on_the_results": {"notes": ["Through its 6 O, Hf shares edges with 2 Hf, and corners with 6 Si. Through its 4 O, Si shares corners with 3 Hf and 2 Si (Si–O–Si 142°).", "The relaxed crystal is itself among the listed phases, one from Alexandria.", "No moments survive from a start with parallel spins.", "The band gap is indirect, from the zone-boundary point k = (1, 0, 0) to a point near k = (0.33, 0.17, −0.33). The least direct gap lies at Γ. Here k is in the reciprocal axes of the conventional cell."]}, "run_times": {"relaxation_and_ground_state": ["The learned potential PET-MAD, first guess at the structure, which DFT may not use (18 atoms): 13 s on 4 vCPUs (AMD EPYC).", "r²SCAN single point, 3 runs (18 atoms): from 12 s (45 k-points, spin-polarised) to 41 s (168 k-points) on 4 vCPUs, summing to 70 s.", "r²SCAN relaxation (18 atoms, 45 k-points, 6 steps): 23 s on 4 vCPUs (Intel Xeon Platinum 8375C).", "r²SCAN single point with band energies, 2 runs (18 atoms, 45 k-points): 17 s (bands at 47 k-points) and 19 s (bands at 106 k-points) on 4 vCPUs (Intel Xeon 6975P-C).", "r²SCAN+SOC single point with band energies (18 atoms, 30 k-points, bands at 12 k-points): 21 s on 4 vCPUs (Intel Xeon 6975P-C).", "Together these used 11 vCPU-minutes."]}}